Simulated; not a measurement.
{"formula": "Ba3O2Br2", "space_group": "C2/m", "property": "band gap", "method": {"name": "HSE06, without phonons or spin–orbit coupling, but for the values that name the coupling", "program": "dft", "known_error": "In our tests on 150 semiconductors to which it gave 1 to 4 eV, HSE06 missed the measured gap by 0.3 eV on average, and was up to about 1 eV too narrow in ionic ones."}, "notes": ["Coordinates of k are in the reciprocal axes of the conventional cell."], "values": {"band_gap_eV": 3.78, "gap_type": "indirect", "valence_top_at": "zone-boundary point k = (0.5, 0.5, 0)", "conduction_bottom_at": "Γ", "least_direct_gap_eV": 4.05, "least_direct_gap_at": "Γ", "band_gap_with_spin_orbit_eV": 3.78}, "structure": {"cell": {"a": 14.256, "b": 4.216, "c": 8.317, "beta": 124.09}, "sites": [["Ba", "2a", 0, 0, 0], ["Ba", "4i", 0.1902, 0, 0.7673], ["O", "4i", 0.1957, 0, 0.0761], ["Br", "4i", 0.4339, 0, 0.6491]], "relaxed_in": "r²SCAN+rVV10", "starting_structure": "a calculated one from the Alexandria database"}, "ground_state": {"method": "r²SCAN+rVV10", "program": "dft", "energy_above_hull_meV_per_atom": 34, "band_gap_eV": 2.86, "magnetic_order": "none"}, "notes_on_the_results": {"notes": ["Spin–orbit coupling doesn't change the gap in r²SCAN on this structure, and so is taken not to change HSE06's."]}, "run_times": {"this_property": ["HSE06 single point with band energies (7 atoms, 54 k-points, bands at 5 k-points): 20 s on 16 vCPUs (Intel Xeon).", "r²SCAN single point, 2 runs (7 atoms): 10 s (48 k-points) and 30 s (200 k-points) on 4 vCPUs (Intel Xeon).", "r²SCAN single point with band energies, 2 runs (7 atoms, 48 k-points): 11 s (bands at 40 k-points) and 18 s (bands at 93 k-points) on 4 vCPUs (Intel Xeon).", "r²SCAN+SOC single point with band energies (7 atoms, 48 k-points, with a search for the band edges over many further k-points): 18 s on 16 vCPUs (Intel Xeon).", "Together these used 15 vCPU-minutes.", "Of these, the runs added for a study of the band edges with spin–orbit coupling (methods run: r²SCAN, r²SCAN+SOC) used 9.4 vCPU-minutes.", "A calculation may also rest on runs that weren't added for it."]}}